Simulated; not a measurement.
{"formula": "KNi2Se2", "space_group": "I4/mmm", "property": "orbital make-up of the electronic states", "method": {"name": "r²SCAN, with Löwdin's projections of the states", "program": "our DFT code", "known_error": "In our tests on 61 crystals, our DFT code and VASP agreed within 0.05 eV on a centre and 1 point on a share nine times in ten, but another choice of orbitals often changes a share by 10 to 60% of itself, and typically moves a centre by 0.1 eV, or by 0.3 for an early metal's d and 0.7 for a metal's p."}, "notes": ["Our DFT code projects the states on free atoms' orbitals, made orthogonal by Löwdin's method, and our own script averages over energy, so counts and shares are approximate.", "A shell's centre is the mean energy of the middle 80% of its filled states, over all its element's atoms, and its marks are the means around their 10% and 90% points. Its count includes its share of the bonds, so a formally empty shell has one too.", "Energies are from the Fermi level, and states are counted down to −12 eV, or −17 for K 3p and Se 4p. A shell may have gaps between its marks, so its centre is a mean and needn't be a level. Weight in a distant band can pull a mark far out, and the centre too.", "Densities of states are of both spins, and are converged to about 5%, except beside narrow peaks and in dips. Those at the Fermi level are averaged over about 0.1 eV, so beside a steep edge they take in its tail.", "The empty d shell of K isn't projected on, though those of Ca, Sr and Ba are. So the other atoms' figures take in part of that weight, and can read up to about a fifth higher than they would beside one of those three.", "The rest of the states lies in shells that aren't named, such as most elements' outer s, or in no orbital, as between the atoms. Most metals' empty p shells aren't projected on, so their neighbours' counts and shares take in part of that weight.", "These states are calculated without spin–orbit coupling, which would split Se 4p.", "The remaining notes are on the crystal's structure and ground state.", "r²SCAN can give a metal moments that are too large, or that the real one lacks, and can choose the wrong order."], "values": {"filled_shells": {"K 3p": {"electrons_per_atom": 6.0, "centre_eV": -14.85, "lower_mark_eV": -15.1, "upper_mark_eV": -14.4}, "Ni 3d": {"electrons_per_atom": 8.7, "centre_eV": -2.15, "lower_mark_eV": -4.3, "upper_mark_eV": -0.7}, "Se 4p": {"electrons_per_atom": 4.9, "centre_eV": -4.07, "lower_mark_eV": -5.8, "upper_mark_eV": -0.8}}, "states_at_the_fermi_level_per_eV_per_atom": 0.55, "mean_states_per_eV_per_atom_in_ranges_from_the_fermi_level": {"−1.5 to 0 eV": 1.1, "−0.3 to 0 eV": 0.66, "0 to 0.3 eV": 0.47, "0 to 1.5 eV": 0.4}, "shares_at_the_fermi_level_percent": {"Ni 3d": 56, "Se 4p": 37, "the rest": 7}, "states_at_the_fermi_level_per_eV_per_atom_of_its_element": {"Ni 3d": 0.77, "Se 4p": 0.51}}, "structure": {"cell": {"a": 3.818, "c": 13.838}, "sites": [["K", "2a", 0, 0, 0], ["Ni", "4d", 0, 0.5, 0.25], ["Se", "4e", 0, 0, 0.3542]], "relaxed_in": "r²SCAN", "starting_structure": "a measured one from the Crystallography Open Database"}, "ground_state": {"method": "r²SCAN", "program": "our DFT code", "energy_above_hull_meV_per_atom": 39, "magnetic_order": "ferromagnetic"}, "notes_on_the_results": {"notes": ["Within 1.5 eV of the Fermi level the density of states, per eV and atom and averaged over about 0.1 eV, is highest (2.17) at −1.35 eV. It stays above half of that from −1.53 to −0.88 eV, which reaches beyond those 1.5 eV. Within 1.5 eV of the Fermi level it is lowest (0.000) at the upper end of that range."]}, "run_times": {"this_property": ["Our DFT code, r²SCAN single point with density of states (5 atoms, 10×10×10 k-mesh, 18×18×18 k-mesh for the density of states, spin-polarised): 33 s on 16 vCPUs (AMD EPYC)."]}}